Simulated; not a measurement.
{"formula": "Fe3PdP8", "space_group": "P2/m", "property": "Bader charges", "method": {"name": "r²SCAN, with Bader's analysis of the density", "program": "our DFT code", "known_error": "In our tests on over 100 crystals, our DFT code's and VASP's mean charges of an element differed by 0.01 e in the median, and by about 0.3 e at most, in perchlorates, where our DFT code's match a calculation with all the electrons."}, "notes": ["Sites are numbered by element in the order of the structure's list, and are given only where an element's atoms differ by 0.05 e or more.", "A Bader charge is not an oxidation state: in a salt it's usually smaller, and in an alloy it also counts how the atoms share the space.", "Our own script averages the atoms' charges, and gives any maximum of the density on a bond between two like atoms of a non-metal or metalloid to those atoms.", "Electrons between the atoms, as in an electride, count as an atom's unless the density has a maximum there.", "The remaining notes are on the crystal's structure and ground state.", "r²SCAN puts the magnetic metals Cr, Fe and Co too low in energy beside many of their compounds, so one that has been made can seem unstable, most of all where that element is among its competing phases.", "r²SCAN can give a metal moments that are too large, or that the real one lacks, and can choose the wrong order."], "caution": "The crystal's structure or ground state is in some doubt; see the notes after the results.", "structure": {"cell": {"a": 4.957, "b": 2.85, "c": 11.401, "beta": 90.21}, "sites": [["Fe", "1a", 0, 0, 0], ["Fe", "2n", 0.4946, 0.5, 0.7533], ["Pd", "1c", 0, 0, 0.5], ["P", "2m", 0.1733, 0, 0.6981], ["P", "2m", 0.1808, 0, 0.1814], ["P", "2n", 0.3254, 0.5, 0.9363], ["P", "2n", 0.3519, 0.5, 0.4279]], "relaxed_in": "r²SCAN", "starting_structure": "a guess, made by putting other elements into a structure that a learned potential had relaxed, and scaling its cell"}, "values": {"mean_charges_e": {"Fe": 0.39, "Pd": 0.01, "P": -0.15}, "charges_of_unlike_sites_e": {"P1": -0.14, "P2": -0.19, "P3": -0.19, "P4": -0.05}, "mean_basin_volumes_Å3": {"Fe": 9.7, "Pd": 14.2, "P": 14.7}}, "ground_state": {"method": "r²SCAN", "program": "our DFT code", "energy_above_hull_meV_per_atom": 60, "magnetic_order": "ferromagnetic", "kind_of_order_is_decided_in_this_method": false}, "notes_on_the_results": {"notes": ["The remaining notes are on the crystal's structure and ground state.", "The magnetic order is undecided, since the lowest states are too close to rank with confidence."]}, "run_times": {"this_property": ["Our DFT code, r²SCAN single point with Bader charges (12 atoms, 504 k-points, spin-polarised): 36 s on 16 vCPUs (AMD EPYC)."]}}